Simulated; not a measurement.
{"formula": "Ba3Fe2AlO9", "space_group": "P-3m1", "property": "electric field gradients and quadrupole couplings", "method": {"name": "r²SCAN+U (U = 2.5 eV on Fe)", "program": "dft", "known_error": "In our tests on 74 crystals, none a known magnet or with a U, 83 quadrupole couplings lay typically 10% from the measured ones, but small ones can be far off, and in four salts with nearly degenerate d orbitals Fe's Mössbauer splittings were mostly 1.6 to 3 times too large."}, "notes": ["The gradients are for atoms at rest. Vzz is the tensor's principal value of largest size. A coupling is the size of eQVzz/h, for the isotope's tabulated quadrupole moment Q (Stone, IAEA, INDC(NDS)-0833, 2021). A site's number counts its element's sites in the structure's order.", "The gradients are those of the magnetic state, whose order, uneven filling of the orbitals or slight distortion can give a site a gradient or an asymmetry that the structure's symmetry forbids. Where it makes a site's atoms differ, the largest is given. An NQR line leaves out the hyperfine field of that order, which would split it.", "The remaining notes are on the crystal's structure and ground state.", "r²SCAN+U can choose the wrong magnetic order, or give one to a crystal that really has none."], "caution": "Some of these results are doubtful; see the notes after them.", "structure": {"cell": {"a": 5.586, "c": 6.836}, "sites": [["Ba", "1a", 0, 0, 0], ["Ba", "2d", "1/3", "2/3", 0.3325], ["Fe", "2d", "1/3", "2/3", 0.8269], ["Al", "1b", 0, 0, 0.5], ["O", "3e", 0.5, 0, 0], ["O", "6i", 0.1653, 0.8347, 0.6648]], "relaxed_in": "r²SCAN+U (U = 2.5 eV on Fe)", "starting_structure": "a calculated one from the Alexandria database"}, "values": {"sites": {"Ba1": {"Vzz_1e21_V_per_m2": -0.49, "asymmetry": 0.0, "isotope": "137Ba", "quadrupole_coupling_size_MHz": 2.82, "highest_NQR_line_MHz": 1.41}, "Ba2": {"Vzz_1e21_V_per_m2": 0.28, "asymmetry": 0.0, "isotope": "137Ba", "quadrupole_coupling_size_MHz": 1.61, "highest_NQR_line_MHz": 0.806}, "Fe": {"Vzz_1e21_V_per_m2": 0.31, "asymmetry": 0.0}, "Al": {"Vzz_1e21_V_per_m2": 0.03}, "O1": {"Vzz_1e21_V_per_m2": 15.2, "asymmetry": 0.01, "isotope": "17O", "quadrupole_coupling_size_MHz": 9.4, "highest_NQR_line_MHz": 2.82}, "O2": {"Vzz_1e21_V_per_m2": 6.9, "asymmetry": 0.03, "isotope": "17O", "quadrupole_coupling_size_MHz": 4.27, "highest_NQR_line_MHz": 1.28}}}, "ground_state": {"method": "r²SCAN+U", "program": "dft", "energy_above_hull_meV_per_atom": 118, "magnetic_order": "ferromagnetic"}, "notes_on_the_results": {"notes": ["By Löwdin's projections, Al's p orbital along the axis of Vzz holds 0.44 electrons, and the two across it 0.44 each on average. These counts move charge from anions to cations, so they compare only between sites with like neighbours, and to about 0.03 electron. In our tests an imbalance of under 0.2 electron followed the gradient poorly.", "At Ba1, Ba2, Fe, O1 and O2, a coarser mesh of k-points may change the gradient by up to a quarter, or by 0.04 × 10²¹ V/m² where it is small.", "At Al the asymmetry comes out as 0.00, with Vzz along c, and 27Al's coupling and highest NQR line as 0.098 and 0.029 MHz. Only Vzz is given as a value, and it shows only that the gradient is near zero, since in a metal so small a one may be mostly the k-mesh's noise.", "The remaining notes are on the crystal's structure and ground state.", "The electrons with a U may settle in several states, and this is the lowest that a search found in this cell.", "The crystal comes out as a metal with its U, which suits insulators: a U favours moments, and an order of charges or orbitals that would open a gap can be missed."]}, "run_times": {"this_property": ["r²SCAN+U single point with electric field gradients, 2 runs (15 atoms, spin-polarised): 29 s (486 k-points) and 59 s (1,152 k-points) on 16 vCPUs (Intel Xeon).", "r²SCAN+U single point (15 atoms, 486 k-points, spin-polarised): 28 s on 16 vCPUs (AMD EPYC).", "Together these used 31 vCPU-minutes."]}}